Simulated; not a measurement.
{"formula": "Na2MgB4N4H20", "space_group": "I4_1/a", "property": "band gap", "method": {"name": "HSE06, without phonons or spin–orbit coupling, but for the values that name the coupling", "program": "dft"}, "notes": ["HSE06's band edges were sought on its k-mesh, at points where the ground state's bands lie at or near their edges, and where its own levels pointed to a narrower gap. So a place that symmetry doesn't fix is usually taken from those bands, and is only rough.", "Coordinates of k are in the reciprocal axes of the conventional cell."], "values": {"band_gap_eV": 6.52, "gap_type": "indirect", "valence_top_at": "near k = (0.04, 0.47, 0)", "conduction_bottom_at": "Γ", "least_direct_gap_eV": 6.58, "least_direct_gap_at": "Γ", "band_gap_with_spin_orbit_eV": 6.52}, "structure": {"origin_choice": 2, "cell": {"a": 9.368, "c": 12.299}, "sites": [["Na", "8c", 0, 0, 0], ["Mg", "4b", 0, 0.25, 0.625], ["B", "16f", 0.0444, 0.0049, 0.2288], ["N", "16f", 0.1302, 0.3769, 0.7221], ["H", "16f", -0.0115, 0.4081, 0.2992], ["H", "16f", 0.0675, 0.0831, 0.4646], ["H", "16f", 0.0653, 0.0417, 0.8122], ["H", "16f", 0.1126, 0.0684, 0.158], ["H", "16f", 0.1612, 0.0302, 0.5667]], "relaxed_in": "r²SCAN", "starting_structure": "a measured one from the Crystallography Open Database"}, "ground_state": {"method": "r²SCAN", "program": "dft", "energy_above_hull_meV_per_atom": 37, "band_gap_eV": 5.6, "magnetic_order": "none"}, "notes_on_the_results": {"notes": ["Spin–orbit coupling doesn't change the gap in r²SCAN on this structure, and so is taken not to change HSE06's."], "on_the_method": {"known_error": "In our tests on 19 crystals other than halides to which it gave over 6 eV, HSE06 missed the measured gap, mostly an edge of absorption, by 0.65 eV on average, and was usually too narrow."}}, "run_times": {"this_property": ["HSE06 single point with band energies (62 atoms, 2×2×2 k-mesh, bands at 2 k-points): 20 s on 16 vCPUs (AMD EPYC).", "r²SCAN+SOC single point with band energies (62 atoms, 16 k-points, with a search for the band edges over many further k-points): 16 s on 16 vCPUs (AMD EPYC).", "Together these used 9.6 vCPU-minutes.", "Of these, the runs added for a study of the band edges with spin–orbit coupling (methods run: r²SCAN+SOC) used 4.3 vCPU-minutes.", "A calculation may also rest on runs that weren't added for it."]}}